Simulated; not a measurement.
{"formula": "Fe2WGa", "space_group": "Fm-3m", "property": "plasma frequency and Fermi velocity", "method": {"name": "r²SCAN", "program": "The DFT code and BoltzTraP2 26.3.1", "known_error": "In our tests on 28 metals, its plasma frequencies missed the measured ones by 13% in the median and were mostly too high, most of all in the magnets Fe and FeSn, at 1.7 and 2.6 times the measured."}, "notes": ["BoltzTraP2 interpolated the bands from 189 irreducible k-points. The sums over the Fermi surface are at 300 K, without spin–orbit coupling, averaged over magnetic domains. The plasma frequency is Drude's, unscreened. All electrons are taken to have one mean free path λ, which isn't calculated. Correlations that make electrons heavier are left out.", "These are the figures of the magnetic order that is given, and can change much with that order.", "The remaining notes are on the crystal's structure and ground state.", "r²SCAN puts the magnetic metals Cr, Fe and Co too low in energy beside many of their compounds, so one that has been made can seem unstable, most of all where that element is among its competing phases.", "r²SCAN can give a metal moments that are too large, or that the real one lacks, and can choose the wrong order."], "caution": "The crystal's structure or ground state is in some doubt; see the notes after the results.", "values": {"plasma_frequency_eV": 3.93, "rms_fermi_velocity_1e5_m_per_s": 4.4, "resistivity_times_mean_free_path_1e-16_ohm_m2": 15.2}, "structure": {"cell": {"a": 5.903}, "sites": [["Fe", "8c", 0.25, 0.25, 0.25], ["W", "4a", 0, 0, 0], ["Ga", "4b", 0.5, 0.5, 0.5]], "relaxed_in": "r²SCAN", "starting_structure": "a calculated one from the Alexandria database"}, "ground_state": {"method": "r²SCAN", "program": "dft", "energy_above_hull_meV_per_atom": 121, "magnetic_order": "antiferromagnetic"}, "notes_on_the_results": {"notes": ["On their own k-mesh, these sums have 0.39 states per eV and atom at the Fermi level.", "The remaining notes are on the crystal's structure and ground state.", "In its magnetic order, a distortion strains the crystal by up to 2.1%, which is averaged out in the structure that is given."]}, "run_times": {"this_property": ["r²SCAN single point with band energies, 3 runs (8 atoms, 864 k-points, spin-polarised): from 10 s (bands at 84 k-points) to 13 s (bands at 320 k-points) on 16 vCPUs (AMD EPYC), summing to 34 s.", "BoltzTraP2, band interpolation and Boltzmann transport, 2 runs (8 atoms, 10 bands): 7 s (84 irreducible k-points) and 7 s (189 irreducible k-points) on 4 vCPUs (Intel Xeon).", "Together these used 10 vCPU-minutes."]}}